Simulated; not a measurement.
{"formula": "Hf3ZrO8", "space_group": "P1", "property": "core-level shift in X-ray photoemission", "of": {"line": "Zr 3d", "reference": "zirconium, in space group 194"}, "method": {"name": "r²SCAN without spin–orbit coupling, with a core electron taken out of one atom in a supercell of 48 atoms, and the valence electrons relaxed (ΔSCF). Our own script subtracts the reference crystal's result", "program": "VASP 6.6.1, with our DFT code and pydefect 0.10.1 for a charged supercell's images", "known_error": "In our tests on 16 lines of oxides with a gap, 11 shifts were 0.4 to 1.5 eV above the measured ones, by 1.1 on average, and the others, which were Ti's and those of the narrow-gap Bi₂O₂Se, were up to 0.8 below them."}, "notes": ["The hole leaves the supercell charged. The screening part includes a correction of +0.53 eV for its periodic images, with the electrons' permittivity of 4.7 to 4.9 that our DFT code gives in r²SCAN.", "Counted from the valence band's top, as the known error's measurements of such crystals are too, a shift tells as much of that top as of the atom's charge. Counted from the Fermi level, as most spectra are, the line would lie higher by up to that top's real distance from the conduction band. The top is r²SCAN's, whose error differs between kinds of state, so a small shift between two crystals with unlike tops may be the functional's.", "A positive shift is a higher binding energy than the reference's. The initial-state part is from the level's depth in the ground state, and the screening part is positive where the hole is screened less well than in the reference. Satellites, vibrations and surfaces are left out.", "The level's depth is from the crystal's own cell, and the screening part from two runs of the supercell with the same settings, with the hole and without. There the hole's atom is a species of its own, and the others may have softer PAW files.", "The reference was calculated at its measured structure.", "The remaining notes are on the crystal's structure and ground state.", "The gap in r²SCAN is typically 20 to 30% too narrow, by our tests."], "structure": {"cell": {"a": 5.041, "b": 5.069, "c": 5.256, "alpha": 90.09, "beta": 90.01, "gamma": 90.15}, "sites": [["Hf", "1a", 0, 0, 0], ["Hf", "1a", 0, 0.5007, 0.4353], ["Hf", "1a", 0.5346, 0.5004, 0.9356], ["Zr", "1a", 0.5329, 0.0008, 0.4989], ["O", "1a", 0.1954, 0.1417, 0.3358], ["O", "1a", 0.2008, 0.6429, 0.1035], ["O", "1a", 0.3369, 0.1406, 0.8374], ["O", "1a", 0.3373, 0.6371, 0.6027], ["O", "1a", 0.7301, 0.2514, 0.1981], ["O", "1a", 0.7312, 0.7498, 0.2353], ["O", "1a", 0.8069, 0.2504, 0.7001], ["O", "1a", 0.8076, 0.7491, 0.7367]], "relaxed_in": "r²SCAN", "starting_structure": "an ordered model of a disordered alloy, made by putting other elements into a structure from the Materials Project or the Crystallography Open Database and relaxing it with the learned potential PET-OMat"}, "values": {"binding_energy_from_the_valence_band_top_eV": 179.76, "binding_energy_shift_eV": 0.96, "initial_state_part_eV": -1.16, "screening_part_eV": 2.12, "counted_from": "the valence band's top", "reference_counted_from": "the Fermi level"}, "ground_state": {"method": "r²SCAN", "program": "our DFT code", "energy_above_hull_meV_per_atom": 20, "magnetic_order": "none"}, "run_times": {"this_property": ["Our DFT code, r²SCAN DFPT permittivity and Born charges with their ground state (12 atoms, 90 k-points, further k-points of its own for the field's response): 11 s on 16 vCPUs (AMD EPYC).", "pydefect, image-charge correction: 2 s on 4 vCPUs (Intel Xeon).", "Its runs, timed or not, include those on its reference."]}}